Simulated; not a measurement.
{"formula": "MnPd6Ga5", "space_group": "Cmmm", "property": "electric field gradients and quadrupole couplings", "method": {"name": "r²SCAN", "program": "our DFT code", "known_error": "In our tests on 74 crystals, none a known magnet or with a U, 83 quadrupole couplings lay typically 10% from the measured ones, but small ones can be far off, and in four salts with nearly degenerate d orbitals Fe's Mössbauer splittings were mostly 1.6 to 3 times too large."}, "notes": ["The gradients are for atoms at rest. Vzz is the tensor's principal value of largest size. A coupling is the size of eQVzz/h, for the isotope's tabulated quadrupole moment Q (Stone, IAEA, INDC(NDS)-0833, 2021). A site's number counts its element's sites in the structure's order.", "The gradients are those of the magnetic state, whose order, uneven filling of the orbitals or slight distortion can give a site a gradient or an asymmetry that the structure's symmetry forbids. Where it makes a site's atoms differ, the largest is given. An NQR line leaves out the hyperfine field of that order, which would split it.", "The remaining notes are on the crystal's structure and ground state.", "r²SCAN can give a metal moments that are too large, or that the real one lacks, and can choose the wrong order."], "caution": "Some of these results are doubtful; see the notes after them.", "values": {"sites": {"Mn": {"Vzz_1e21_V_per_m2": -0.22, "asymmetry": 0.68, "isotope": "55Mn", "quadrupole_coupling_size_MHz": 1.76, "highest_NQR_line_MHz": 0.49}, "Pd1": {"Vzz_1e21_V_per_m2": 1.44, "asymmetry": 0.73, "isotope": "105Pd", "quadrupole_coupling_size_MHz": 22.9, "highest_NQR_line_MHz": 6.34}, "Pd2": {"Vzz_1e21_V_per_m2": null}, "Ga1": {"Vzz_1e21_V_per_m2": 3.39, "asymmetry": 0.71, "Vzz_axis": "along b", "isotope": "69Ga", "quadrupole_coupling_size_MHz": 14.0, "highest_NQR_line_MHz": 7.58}, "Ga2": {"Vzz_1e21_V_per_m2": 1.27, "asymmetry": 0.55, "Vzz_axis": "along c", "isotope": "69Ga", "quadrupole_coupling_size_MHz": 5.24, "highest_NQR_line_MHz": 2.75}, "Ga3": {"Vzz_1e21_V_per_m2": -1.06, "asymmetry": 0.57, "Vzz_axis": "along b", "isotope": "69Ga", "quadrupole_coupling_size_MHz": 4.4, "highest_NQR_line_MHz": 2.32}}}, "structure": {"cell": {"a": 4.345, "b": 13.055, "c": 6.161}, "sites": [["Mn", "2a", 0, 0, 0], ["Pd", "4l", 0, 0.5, 0.2617], ["Pd", "8n", 0, 0.172, 0.2506], ["Ga", "2d", 0, 0, 0.5], ["Ga", "4i", 0, 0.3404, 0], ["Ga", "4j", 0, 0.3346, 0.5]], "relaxed_in": "r²SCAN", "starting_structure": "a calculated one from the Alexandria database"}, "ground_state": {"method": "r²SCAN", "program": "our DFT code", "energy_above_hull_meV_per_atom": 65, "magnetic_order": "ferromagnetic"}, "notes_on_the_results": {"notes": ["In 10²¹ V/m², Vzz comes out as +0.46 (asymmetry 0.30) at Pd2. That isn't given as a value, since it changes much with the k-points.", "At Ga2, a coarser mesh of k-points changes the gradient by 8%.", "By Löwdin's projections, Ga1's p orbital along the axis of Vzz holds 0.71 electrons, and the two across it 0.83 each on average; Ga2's p orbital along the axis of Vzz holds 0.73 electrons, and the two across it 0.81 each on average; Ga3's p orbital along the axis of Vzz holds 0.76 electrons, and the two across it 0.74 each on average. These counts move charge from anions to cations, so they compare only between sites with like neighbours, and to about 0.03 electron. In our tests an imbalance of under 0.2 electron followed the gradient poorly.", "The gradient at Pd1 is what is left of large parts that cancel. In our repeats of gradients over 0.3 × 10²¹ V/m² that passed our other checks, our DFT code's and VASP's sizes differed by over a quarter at 3 of 36 sites of Pd and 12 of 55 of Pt.", "At Mn and Pd1, a coarser mesh of k-points may change the gradient by up to a quarter, or by 0.04 × 10²¹ V/m² where it is small."]}, "run_times": {"this_property": ["Our DFT code, r²SCAN single point with electric field gradients, 2 runs (12 atoms, spin-polarised): 27 s (480 k-points) and 3.2 min (1,050 k-points) on 16 vCPUs.", "Our DFT code, r²SCAN single point (12 atoms, 576 k-points, spin-polarised): 58 s on 16 vCPUs (AMD EPYC).", "Together these used 73 vCPU-minutes."]}}